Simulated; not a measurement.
{"material": "amorphous Tm₀.₅Zn₀.₅O₀.₉₁N₀.₂₃ on 4H-SiC", "family": "amorphous insulators on GaN and silicon carbide", "design": {"channel": "4H-SiC", "host": "Tm", "guest": "Zn", "share": 0.5, "nitrogen": 0.2}, "what": "one periodic stack of amorphous Tm₀.₅Zn₀.₅O₀.₉₁N₀.₂₃ and 4H-SiC(0001), with two interfaces", "formula": "Tm26Zn26C120H24N14O56Si120", "method": "Quenched from the melt with the learned potential PET-MAD, and partly relaxed in r²SCAN (our DFT code) with the channel's inner planes held. The barriers use this stack's line-up, HSE06 edges for the channel, and dielectric-dependent PBE0 edges for the vibrating glass. The channel is two mirrored halves, whose backs are capped with hydrogen and face each other across a gap.", "check_against_measurements": {"summary": "Barriers for holes were compared with 18 photoemission values from three groups, mostly of simple oxides on GaN. A change of insulator within one group's values was 0.63 eV off, against 1.03 eV for predicting no change, but among the metal oxides alone it was hardly better than predicting no change. Barriers for electrons failed the same check (1.6 eV off, no better than no change), and oxynitrides, the interface's own dipole and the other properties are unchecked.", "properties": {"barrier for holes": {"bar": "missed, with an error in a change of 0.63 eV, where 0.5 was allowed and predicting no change gives 1.03", "least_change_taken_as_resolved": "0.65 eV"}}, "failed": {"barrier for electrons": "an error in a change of 1.63 eV, against a bar of 0.50 and 1.60 for predicting no change"}}, "known_limit": "Against 12 measured cases on GaN and SiC, ten of this method's conduction edges were within about 0.8 eV, as often high as low. MgO's was about 3 eV too low, and that of an oxide of Al and Ti 1.5 eV too high. So a change in the barrier for electrons between insulators was no better than predicting none. Where our DFT code holds a lanthanide's 4f shell in the core, it uses pslibrary's PAW files with an added f projector. That projector was set by agreement with VASP, so a repeat in VASP isn't wholly independent.", "caveats": ["The learned potential treated Tm as Lu. DFT has Tm with its 4f shell in the core, so the edges leave out any 4f levels.", "By our own rule, a cell is partly crystallised if its cations' strongest Bragg peak is over half a perfect crystal's. Glassy ones have 0.15 to 0.4 of it, and some lie between.", "The hybrid's gaps of these glasses can miss those of real films by about 2 eV either way. Silica's is 9.9 eV against a measured 8.9 (Afanas'ev and Stesmans, 2000), and MgO's barriers on GaN are 2.3 eV for holes and 0.1 for electrons, against a measured 1.2 and 2.8 (Supardan and colleagues, 2019)."], "quench_ps": 14.4, "partly_crystallised": false, "strongest_bragg_peak_of_the_cations": 0.246, "barriers_ev": {"electrons": -0.82, "holes": 1.004}, "r2scan_gap_at_one_k_point_ev": 1.351, "largest_force_left_ev_angstrom": 0.041, "structure_from_learned_potential": {"lattice_angstrom": [[9.228, 5.328, 0.0], [-9.228, 5.328, 0.0], [0.0, 0.0, 46.6]], "sites_fractional": [["Si", 0.0074, 0.5054, 0.5889], ["Si", 0.1705, 0.8394, 0.5884], ["Si", 0.0034, 0.0051, 0.5886], ["Si", 0.17, 0.337, 0.5873], ["Si", 0.3365, 0.6727, 0.5869], ["Si", 0.3369, 0.1723, 0.5886], ["Si", 0.5014, 0.5087, 0.5888], ["Si", 0.6674, 0.8366, 0.5883], ["Si", 0.5, 0.0045, 0.589], ["Si", 0.6722, 0.3447, 0.5876], ["Si", 0.8385, 0.6761, 0.5889], ["Si", 0.8338, 0.1722, 0.5886], ["C", 0.169, 0.672, 0.5745], ["C", 0.3352, 0.0047, 0.5748], ["C", 0.1697, 0.1695, 0.5746], ["C", 0.3357, 0.5052, 0.574], ["C", 0.5031, 0.8397, 0.5745], ["C", 0.503, 0.3408, 0.5752], ["C", 0.6699, 0.6715, 0.5749], ["C", 0.8353, 0.0051, 0.5754], ["C", 0.6676, 0.1731, 0.5753], ["C", 0.8401, 0.508, 0.5753], ["C", 0.0042, 0.8394, 0.5748], ["C", 0.0012, 0.3369, 0.575], ["Si", 0.1667, 0.6675, 0.5341], ["Si", 0.3334, 0.0006, 0.5343], ["Si", 0.167, 0.1666, 0.5342], ["Si", 0.334, 0.5009, 0.5339], ["Si", 0.5006, 0.8346, 0.5341], ["Si", 0.5003, 0.3347, 0.5344], ["Si", 0.6671, 0.6673, 0.5343], ["Si", 0.8337, 0.0009, 0.5345], ["Si", 0.6666, 0.1675, 0.5344], ["Si", 0.8347, 0.5015, 0.5344], ["Si", 0.0007, 0.8343, 0.5342], ["Si", 0.9998, 0.3338, 0.5343], ["C", 0.1667, 0.5, 0.5206], ["C", 0.3333, 0.8333, 0.5206], ["C", 0.1667, 1.0, 0.5206], ["C", 0.3333, 0.3333, 0.5206], ["C", 0.5, 0.6667, 0.5206], ["C", 0.5, 0.1667, 0.5206], ["C", 0.6667, 0.5, 0.5206], ["C", 0.8333, 0.8333, 0.5206], ["C", 0.6667, 1.0, 0.5206], ["C", 0.8333, 0.3333, 0.5206], ["C", 0.0, 0.6667, 0.5206], ["C", 0.0, 0.1667, 0.5206], ["Si", 0.1667, 0.5, 0.48], ["Si", 0.3333, 0.8333, 0.48], ["Si", 0.1667, 1.0, 0.48], ["Si", 0.3333, 0.3333, 0.48], ["Si", 0.5, 0.6667, 0.48], ["Si", 0.5, 0.1667, 0.48], ["Si", 0.6667, 0.5, 0.48], ["Si", 0.8333, 0.8333, 0.48], ["Si", 0.6667, 1.0, 0.48], ["Si", 0.8333, 0.3333, 0.48], ["Si", 0.0, 0.6667, 0.48], ["Si", 0.0, 0.1667, 0.48], ["C", 0.1667, 0.6667, 0.4665], ["C", 0.3333, 0.0, 0.4665], ["C", 0.1667, 0.1667, 0.4665], ["C", 0.3333, 0.5, 0.4665], ["C", 0.5, 0.8333, 0.4665], ["C", 0.5, 0.3333, 0.4665], ["C", 0.6667, 0.6667, 0.4665], ["C", 0.8333, 0.0, 0.4665], ["C", 0.6667, 0.1667, 0.4665], ["C", 0.8333, 0.5, 0.4665], ["C", 0.0, 0.8333, 0.4665], ["C", 0.0, 0.3333, 0.4665], ["Si", 0.1667, 0.6667, 0.426], ["Si", 0.3333, 0.0, 0.426], ["Si", 0.1667, 0.1667, 0.426], ["Si", 0.3333, 0.5, 0.426], ["Si", 0.5, 0.8333, 0.426], ["Si", 0.5, 0.3333, 0.426], ["Si", 0.6667, 0.6667, 0.426], ["Si", 0.8333, 0.0, 0.426], ["Si", 0.6667, 0.1667, 0.426], ["Si", 0.8333, 0.5, 0.426], ["Si", 0.0, 0.8333, 0.426], ["Si", 0.0, 0.3333, 0.426], ["C", 1.0, 0.5, 0.4126], ["C", 0.1667, 0.8333, 0.4126], ["C", 0.0, 0.0, 0.4126], ["C", 0.1667, 0.3333, 0.4126], ["C", 0.3333, 0.6667, 0.4126], ["C", 0.3333, 0.1667, 0.4126], ["C", 0.5, 0.5, 0.4126], ["C", 0.6667, 0.8333, 0.4126], ["C", 0.5, 1.0, 0.4126], ["C", 0.6667, 0.3333, 0.4126], ["C", 0.8333, 0.6667, 0.4126], ["C", 0.8333, 0.1667, 0.4126], ["Si", 1.0, 0.5, 0.3719], ["Si", 0.1667, 0.8333, 0.3719], ["Si", 0.0, 0.0, 0.3719], ["Si", 0.1667, 0.3333, 0.3719], ["Si", 0.3333, 0.6667, 0.3719], ["Si", 0.3333, 0.1667, 0.3719], ["Si", 0.5, 0.5, 0.3719], ["Si", 0.6667, 0.8333, 0.3719], ["Si", 0.5, 1.0, 0.3719], ["Si", 0.6667, 0.3333, 0.3719], ["Si", 0.8333, 0.6667, 0.3719], ["Si", 0.8333, 0.1667, 0.3719], ["C", 0.1667, 0.6667, 0.3584], ["C", 0.3333, 0.0, 0.3584], ["C", 0.1667, 0.1667, 0.3584], ["C", 0.3333, 0.5, 0.3584], ["C", 0.5, 0.8333, 0.3584], ["C", 0.5, 0.3333, 0.3584], ["C", 0.6667, 0.6667, 0.3584], ["C", 0.8333, 0.0, 0.3584], ["C", 0.6667, 0.1667, 0.3584], ["C", 0.8333, 0.5, 0.3584], ["C", 0.0, 0.8333, 0.3584], ["C", 0.0, 0.3333, 0.3584], ["H", 0.1667, 0.6667, 0.3355], ["H", 0.3333, 0.0, 0.3355], ["H", 0.1667, 0.1667, 0.3355], ["H", 0.3333, 0.5, 0.3355], ["H", 0.5, 0.8333, 0.3355], ["H", 0.5, 0.3333, 0.3355], ["H", 0.6667, 0.6667, 0.3355], ["H", 0.8333, 0.0, 0.3355], ["H", 0.6667, 0.1667, 0.3355], ["H", 0.8333, 0.5, 0.3355], ["H", 0.0, 0.8333, 0.3355], ["H", 0.0, 0.3333, 0.3355], ["Si", 0.001, 0.5012, 0.9977], ["Si", 0.1649, 0.8312, 0.9993], ["Si", 0.9973, 0.0027, 0.9986], ["Si", 0.1657, 0.3359, 0.9986], ["Si", 0.3347, 0.6678, 0.9979], ["Si", 0.3307, 0.168, 0.9997], ["Si", 0.5018, 0.5043, 0.9982], ["Si", 0.6672, 0.8401, 0.0018], ["Si", 0.4981, 0.0017, 0.0013], ["Si", 0.6611, 0.3301, 0.0004], ["Si", 0.8305, 0.6677, 0.0078], ["Si", 0.8292, 0.1687, 0.9989], ["C", 0.1668, 0.6656, 0.0128], ["C", 0.3303, 0.0014, 0.0135], ["C", 0.1643, 0.1673, 0.0124], ["C", 0.3335, 0.5013, 0.0125], ["C", 0.4976, 0.8338, 0.0137], ["C", 0.4974, 0.3348, 0.013], ["C", 0.6653, 0.6705, 0.0143], ["C", 0.8348, 0.0051, 0.0135], ["C", 0.6653, 0.1679, 0.0143], ["C", 0.8314, 0.4993, 0.0127], ["C", 0.9983, 0.8359, 0.0133], ["C", 0.9981, 0.3343, 0.0124], ["Si", 0.1674, 0.666, 0.0533], ["Si", 0.3329, 0.0003, 0.0539], ["Si", 0.1662, 0.1671, 0.0535], ["Si", 0.3329, 0.5, 0.0532], ["Si", 0.4988, 0.833, 0.0541], ["Si", 0.4987, 0.3331, 0.0537], ["Si", 0.6656, 0.6671, 0.0551], ["Si", 0.8342, 0.0018, 0.054], ["Si", 0.6664, 0.1667, 0.0543], ["Si", 0.8335, 0.4992, 0.0545], ["Si", 0.0003, 0.8347, 0.0546], ["Si", 0.0001, 0.3338, 0.0533], ["C", 0.1667, 0.5, 0.0674], ["C", 0.3333, 0.8333, 0.0674], ["C", 0.1667, 1.0, 0.0674], ["C", 0.3333, 0.3333, 0.0674], ["C", 0.5, 0.6667, 0.0674], ["C", 0.5, 0.1667, 0.0674], ["C", 0.6667, 0.5, 0.0674], ["C", 0.8333, 0.8333, 0.0674], ["C", 0.6667, 1.0, 0.0674], ["C", 0.8333, 0.3333, 0.0674], ["C", 0.0, 0.6667, 0.0674], ["C", 0.0, 0.1667, 0.0674], ["Si", 0.1667, 0.5, 0.1081], ["Si", 0.3333, 0.8333, 0.1081], ["Si", 0.1667, 1.0, 0.1081], ["Si", 0.3333, 0.3333, 0.1081], ["Si", 0.5, 0.6667, 0.1081], ["Si", 0.5, 0.1667, 0.1081], ["Si", 0.6667, 0.5, 0.1081], ["Si", 0.8333, 0.8333, 0.1081], ["Si", 0.6667, 1.0, 0.1081], ["Si", 0.8333, 0.3333, 0.1081], ["Si", 0.0, 0.6667, 0.1081], ["Si", 0.0, 0.1667, 0.1081], ["C", 0.1667, 0.6667, 0.1216], ["C", 0.3333, 0.0, 0.1216], ["C", 0.1667, 0.1667, 0.1216], ["C", 0.3333, 0.5, 0.1216], ["C", 0.5, 0.8333, 0.1216], ["C", 0.5, 0.3333, 0.1216], ["C", 0.6667, 0.6667, 0.1216], ["C", 0.8333, 0.0, 0.1216], ["C", 0.6667, 0.1667, 0.1216], ["C", 0.8333, 0.5, 0.1216], ["C", 0.0, 0.8333, 0.1216], ["C", 0.0, 0.3333, 0.1216], ["Si", 0.1667, 0.6667, 0.1621], ["Si", 0.3333, 0.0, 0.1621], ["Si", 0.1667, 0.1667, 0.1621], ["Si", 0.3333, 0.5, 0.1621], ["Si", 0.5, 0.8333, 0.1621], ["Si", 0.5, 0.3333, 0.1621], ["Si", 0.6667, 0.6667, 0.1621], ["Si", 0.8333, 0.0, 0.1621], ["Si", 0.6667, 0.1667, 0.1621], ["Si", 0.8333, 0.5, 0.1621], ["Si", 0.0, 0.8333, 0.1621], ["Si", 0.0, 0.3333, 0.1621], ["C", 1.0, 0.5, 0.1755], ["C", 0.1667, 0.8333, 0.1755], ["C", 0.0, 0.0, 0.1755], ["C", 0.1667, 0.3333, 0.1755], ["C", 0.3333, 0.6667, 0.1755], ["C", 0.3333, 0.1667, 0.1755], ["C", 0.5, 0.5, 0.1755], ["C", 0.6667, 0.8333, 0.1755], ["C", 0.5, 1.0, 0.1755], ["C", 0.6667, 0.3333, 0.1755], ["C", 0.8333, 0.6667, 0.1755], ["C", 0.8333, 0.1667, 0.1755], ["Si", 1.0, 0.5, 0.2161], ["Si", 0.1667, 0.8333, 0.2161], ["Si", 0.0, 0.0, 0.2161], ["Si", 0.1667, 0.3333, 0.2161], ["Si", 0.3333, 0.6667, 0.2161], ["Si", 0.3333, 0.1667, 0.2161], ["Si", 0.5, 0.5, 0.2161], ["Si", 0.6667, 0.8333, 0.2161], ["Si", 0.5, 1.0, 0.2161], ["Si", 0.6667, 0.3333, 0.2161], ["Si", 0.8333, 0.6667, 0.2161], ["Si", 0.8333, 0.1667, 0.2161], ["C", 0.1667, 0.6667, 0.2297], ["C", 0.3333, 0.0, 0.2297], ["C", 0.1667, 0.1667, 0.2297], ["C", 0.3333, 0.5, 0.2297], ["C", 0.5, 0.8333, 0.2297], ["C", 0.5, 0.3333, 0.2297], ["C", 0.6667, 0.6667, 0.2297], ["C", 0.8333, 0.0, 0.2297], ["C", 0.6667, 0.1667, 0.2297], ["C", 0.8333, 0.5, 0.2297], ["C", 0.0, 0.8333, 0.2297], ["C", 0.0, 0.3333, 0.2297], ["H", 0.1667, 0.6667, 0.2526], ["H", 0.3333, 0.0, 0.2526], ["H", 0.1667, 0.1667, 0.2526], ["H", 0.3333, 0.5, 0.2526], ["H", 0.5, 0.8333, 0.2526], ["H", 0.5, 0.3333, 0.2526], ["H", 0.6667, 0.6667, 0.2526], ["H", 0.8333, 0.0, 0.2526], ["H", 0.6667, 0.1667, 0.2526], ["H", 0.8333, 0.5, 0.2526], ["H", 0.0, 0.8333, 0.2526], ["H", 0.0, 0.3333, 0.2526], ["N", 0.5378, 0.1919, 0.848], ["Zn", 0.7688, 0.8687, 0.8215], ["Tm", 0.4233, 0.7638, 0.8315], ["Tm", 0.0424, 0.4145, 0.8187], ["O", 0.3386, 0.3432, 0.9112], ["O", 0.1772, 0.8442, 0.6244], ["O", 0.0237, 0.8716, 0.7309], ["O", 0.8527, 0.9547, 0.7832], ["Zn", 0.5111, 0.255, 0.7097], ["Tm", 0.8026, 0.9882, 0.8797], ["O", 0.499, 0.5179, 0.6241], ["O", 0.7282, 0.2221, 0.7837], ["O", 0.2336, 0.212, 0.8442], ["O", 0.1815, 0.9935, 0.6774], ["Zn", 0.1942, 0.4096, 0.7522], ["Zn", 0.5297, 0.6769, 0.9423], ["N", 0.9924, 0.4959, 0.9609], ["O", 0.3412, 0.8575, 0.6841], ["Zn", 0.9688, 0.3095, 0.886], ["O", 0.8299, 0.5535, 0.7462], ["Tm", 0.8119, 0.3364, 0.9355], ["N", 0.6813, 0.8219, 0.9112], ["Tm", 0.8399, 0.6642, 0.7043], ["O", 0.2528, 0.5343, 0.8366], ["O", 0.4967, 0.0042, 0.9664], ["O", 0.8216, 0.1698, 0.6242], ["Zn", 0.8705, 0.8341, 0.756], ["O", 0.9835, 0.1786, 0.6798], ["O", 0.5784, 0.7209, 0.8072], ["O", 0.0198, 0.5136, 0.6246], ["O", 0.9786, 0.1997, 0.8082], ["O", 0.1953, 0.7178, 0.737], ["O", 0.6354, 0.902, 0.6765], ["Zn", 0.6634, 0.1815, 0.6423], ["O", 0.4735, 0.3605, 0.7372], ["Zn", 0.7084, 0.8461, 0.7073], ["O", 0.1727, 0.3349, 0.6213], ["Tm", 0.5509, 0.7815, 0.7648], ["Tm", 0.198, 0.6892, 0.6528], ["O", 0.6802, 0.4055, 0.9079], ["Tm", 0.5042, 0.3539, 0.9375], ["O", 0.8804, 0.8768, 0.6837], ["Zn", 0.8623, 0.5307, 0.6426], ["O", 0.6624, 0.8323, 0.6233], ["Zn", 0.5472, 0.0627, 0.7652], ["O", 0.2981, 0.1195, 0.7916], ["Tm", 0.225, 0.9025, 0.7155], ["N", 0.5844, 0.435, 0.7982], ["Tm", 0.8987, 0.1732, 0.7655], ["O", 0.3228, 0.3115, 0.6832], ["N", 0.9352, 0.9118, 0.847], ["O", 0.3452, 0.6663, 0.9624], ["Tm", 0.6778, 0.1315, 0.8268], ["O", 0.991, 0.6551, 0.6745], ["O", 0.6718, 0.8494, 0.9671], ["Tm", 0.7148, 0.6226, 0.8927], ["Tm", 0.1493, 0.1802, 0.9319], ["Tm", 0.5025, 0.3572, 0.6514], ["N", 0.5535, 0.1892, 0.6751], ["Tm", 0.3682, 0.0143, 0.8734], ["Zn", 0.4466, 0.2528, 0.819], ["Tm", 0.0011, 0.7349, 0.837], ["O", 0.4963, 0.0119, 0.6242], ["O", 0.8517, 0.6866, 0.624], ["N", 0.114, 0.2015, 0.7472], ["O", 0.8119, 0.5766, 0.8589], ["O", 0.3298, 0.1704, 0.9633], ["Tm", 0.2982, 0.409, 0.8707], ["Tm", 0.318, 0.9817, 0.9403], ["Tm", 0.1729, 0.3589, 0.6632], ["N", 0.23, 0.8002, 0.8534], ["O", 0.8633, 0.2987, 0.8508], ["Tm", 0.0263, 0.6304, 0.7668], ["O", 0.5205, 0.5614, 0.8647], ["Zn", 0.3465, 0.0323, 0.6502], ["O", 0.6836, 0.3625, 0.6239], ["O", 0.6437, 0.9383, 0.847], ["O", 0.2234, 0.0383, 0.9033], ["Zn", 0.1063, 0.0539, 0.8709], ["O", 0.0744, 0.8343, 0.7944], ["N", 0.5292, 0.5232, 0.9627], ["O", 0.3374, 0.6794, 0.6217], ["O", 0.3491, 0.18, 0.6237], ["O", 0.8088, 0.1643, 0.964], ["N", 0.322, 0.5812, 0.6784], ["Zn", 0.2868, 0.6543, 0.7123], ["Zn", 0.1806, 0.6398, 0.877], ["Zn", 0.5799, 0.5534, 0.8271], ["O", 0.8713, 0.7065, 0.9263], ["Zn", 0.7041, 0.3634, 0.8652], ["O", 0.4543, 0.966, 0.9086], ["Tm", 0.8319, 0.0027, 0.6501], ["O", 0.9948, 0.0053, 0.9632], ["N", 0.1431, 0.4798, 0.8992], ["Tm", 0.5509, 0.0111, 0.6986], ["Zn", 0.8375, 0.8561, 0.94], ["O", 0.6643, 0.9931, 0.7393], ["O", 0.0441, 0.4293, 0.7711], ["Zn", 0.1697, 0.5111, 0.9413], ["O", 0.9445, 0.5449, 0.8096], ["Tm", 0.6355, 0.9874, 0.9345], ["Tm", 0.0806, 0.0696, 0.8085], ["Zn", 0.7486, 0.4121, 0.7953], ["Zn", 0.4929, 0.6902, 0.6464], ["N", 0.6762, 0.7064, 0.7368], ["Tm", 0.4597, 0.5144, 0.7078], ["O", 0.371, 0.5874, 0.7451], ["O", 0.6559, 0.3214, 0.9654], ["Zn", 0.2849, 0.9264, 0.7952], ["O", 0.9971, 0.998, 0.6238], ["N", 0.1536, 0.8278, 0.964], ["O", 0.4278, 0.0648, 0.7331], ["O", 0.1621, 0.3347, 0.9635], ["N", 0.4542, 0.9066, 0.7946], ["O", 0.6354, 0.5259, 0.6833], ["Tm", 0.0721, 0.0758, 0.7032], ["Zn", 0.0178, 0.855, 0.6484], ["Zn", 0.9963, 0.6693, 0.9468], ["Zn", 0.3004, 0.2186, 0.757], ["Zn", 0.6334, 0.5219, 0.76], ["O", 0.7803, 0.1601, 0.9058], ["O", 0.0222, 0.1492, 0.8942]]}, "structure_after_r2scan": {"lattice_angstrom": [[9.228, 5.328, 0.0], [-9.228, 5.328, 0.0], [0.0, 0.0, 46.6]], "sites_fractional": [["Si", 0.0043, 0.5003, 0.588], ["Si", 0.1705, 0.8336, 0.5887], ["Si", 0.0024, 0.0014, 0.5889], ["Si", 0.1687, 0.3357, 0.5874], ["Si", 0.3376, 0.6688, 0.587], ["Si", 0.3341, 0.1662, 0.5889], ["Si", 0.5009, 0.5037, 0.5886], ["Si", 0.6678, 0.8332, 0.5869], ["Si", 0.5, 0.9999, 0.5881], ["Si", 0.6724, 0.3388, 0.5873], ["Si", 0.8377, 0.672, 0.5887], ["Si", 0.8338, 0.1661, 0.5888], ["C", 0.1693, 0.6677, 0.5747], ["C", 0.3341, 0.0004, 0.5748], ["C", 0.1685, 0.1673, 0.5752], ["C", 0.3358, 0.5019, 0.574], ["C", 0.5026, 0.8357, 0.5739], ["C", 0.502, 0.3353, 0.5757], ["C", 0.6692, 0.6669, 0.5746], ["C", 0.836, 0.0016, 0.5749], ["C", 0.6685, 0.1689, 0.5752], ["C", 0.8379, 0.5043, 0.5749], ["C", 0.0043, 0.8361, 0.5752], ["C", 0.9995, 0.3324, 0.5747], ["Si", 0.167, 0.6669, 0.5341], ["Si", 0.333, 0.9998, 0.5343], ["Si", 0.1668, 0.1662, 0.5345], ["Si", 0.334, 0.5004, 0.5339], ["Si", 0.5002, 0.8337, 0.5339], ["Si", 0.5, 0.3336, 0.5345], ["Si", 0.667, 0.6662, 0.5342], ["Si", 0.8341, 0.0006, 0.5343], ["Si", 0.667, 0.1669, 0.5343], ["Si", 0.8342, 0.5009, 0.5342], ["Si", 0.0009, 0.834, 0.5344], ["Si", 0.9994, 0.3328, 0.5342], ["C", 0.1667, 0.5, 0.5206], ["C", 0.3333, 0.8333, 0.5206], ["C", 0.1667, 1.0, 0.5206], ["C", 0.3333, 0.3333, 0.5206], ["C", 0.5, 0.6667, 0.5206], ["C", 0.5, 0.1667, 0.5206], ["C", 0.6667, 0.5, 0.5206], ["C", 0.8333, 0.8333, 0.5206], ["C", 0.6667, 1.0, 0.5206], ["C", 0.8333, 0.3333, 0.5206], ["C", 0.0, 0.6667, 0.5206], ["C", 0.0, 0.1667, 0.5206], ["Si", 0.1667, 0.5, 0.48], ["Si", 0.3333, 0.8333, 0.48], ["Si", 0.1667, 1.0, 0.48], ["Si", 0.3333, 0.3333, 0.48], ["Si", 0.5, 0.6667, 0.48], ["Si", 0.5, 0.1667, 0.48], ["Si", 0.6667, 0.5, 0.48], ["Si", 0.8333, 0.8333, 0.48], ["Si", 0.6667, 1.0, 0.48], ["Si", 0.8333, 0.3333, 0.48], ["Si", 0.0, 0.6667, 0.48], ["Si", 0.0, 0.1667, 0.48], ["C", 0.1667, 0.6667, 0.4665], ["C", 0.3333, 0.0, 0.4665], ["C", 0.1667, 0.1667, 0.4665], ["C", 0.3333, 0.5, 0.4665], ["C", 0.5, 0.8333, 0.4665], ["C", 0.5, 0.3333, 0.4665], ["C", 0.6667, 0.6667, 0.4665], ["C", 0.8333, 0.0, 0.4665], ["C", 0.6667, 0.1667, 0.4665], ["C", 0.8333, 0.5, 0.4665], ["C", 0.0, 0.8333, 0.4665], ["C", 0.0, 0.3333, 0.4665], ["Si", 0.1667, 0.6667, 0.426], ["Si", 0.3333, 0.0, 0.426], ["Si", 0.1667, 0.1667, 0.426], ["Si", 0.3333, 0.5, 0.426], ["Si", 0.5, 0.8333, 0.426], ["Si", 0.5, 0.3333, 0.426], ["Si", 0.6667, 0.6667, 0.426], ["Si", 0.8333, 0.0, 0.426], ["Si", 0.6667, 0.1667, 0.426], ["Si", 0.8333, 0.5, 0.426], ["Si", 0.0, 0.8333, 0.426], ["Si", 0.0, 0.3333, 0.426], ["C", 1.0, 0.5, 0.4126], ["C", 0.1667, 0.8333, 0.4126], ["C", 0.0, 0.0, 0.4126], ["C", 0.1667, 0.3333, 0.4126], ["C", 0.3333, 0.6667, 0.4126], ["C", 0.3333, 0.1667, 0.4126], ["C", 0.5, 0.5, 0.4126], ["C", 0.6667, 0.8333, 0.4126], ["C", 0.5, 1.0, 0.4126], ["C", 0.6667, 0.3333, 0.4126], ["C", 0.8333, 0.6667, 0.4126], ["C", 0.8333, 0.1667, 0.4126], ["Si", 1.0, 0.5, 0.3719], ["Si", 0.1667, 0.8333, 0.3719], ["Si", 0.0, 0.0, 0.3719], ["Si", 0.1667, 0.3333, 0.3719], ["Si", 0.3333, 0.6667, 0.3719], ["Si", 0.3333, 0.1667, 0.3719], ["Si", 0.5, 0.5, 0.3719], ["Si", 0.6667, 0.8333, 0.3719], ["Si", 0.5, 1.0, 0.3719], ["Si", 0.6667, 0.3333, 0.3719], ["Si", 0.8333, 0.6667, 0.3719], ["Si", 0.8333, 0.1667, 0.3719], ["C", 0.1667, 0.6667, 0.3584], ["C", 0.3333, 0.0, 0.3584], ["C", 0.1667, 0.1667, 0.3584], ["C", 0.3333, 0.5, 0.3584], ["C", 0.5, 0.8333, 0.3584], ["C", 0.5, 0.3333, 0.3584], ["C", 0.6667, 0.6667, 0.3584], ["C", 0.8333, 0.0, 0.3584], ["C", 0.6667, 0.1667, 0.3584], ["C", 0.8333, 0.5, 0.3584], ["C", 0.0, 0.8333, 0.3584], ["C", 0.0, 0.3333, 0.3584], ["H", 0.1667, 0.6667, 0.3355], ["H", 0.3333, 0.0, 0.3355], ["H", 0.1667, 0.1667, 0.3355], ["H", 0.3333, 0.5, 0.3355], ["H", 0.5, 0.8333, 0.3355], ["H", 0.5, 0.3333, 0.3355], ["H", 0.6667, 0.6667, 0.3355], ["H", 0.8333, 0.0, 0.3355], ["H", 0.6667, 0.1667, 0.3355], ["H", 0.8333, 0.5, 0.3355], ["H", 0.0, 0.8333, 0.3355], ["H", 0.0, 0.3333, 0.3355], ["Si", 0.0005, 0.4978, 0.9978], ["Si", 0.1607, 0.8258, 0.9993], ["Si", 0.9949, 0.998, 0.9987], ["Si", 0.1645, 0.3313, 0.9985], ["Si", 0.3336, 0.6645, 0.9978], ["Si", 0.3289, 0.163, 0.9996], ["Si", 0.5013, 0.5007, 0.9981], ["Si", 0.6663, 0.836, 0.0019], ["Si", 0.4974, 0.9986, 0.0013], ["Si", 0.6614, 0.3272, 0.0006], ["Si", 0.8298, 0.6648, 0.0077], ["Si", 0.8279, 0.1645, 0.9991], ["C", 0.166, 0.6626, 0.0128], ["C", 0.3287, 0.9972, 0.0132], ["C", 0.1632, 0.1637, 0.0123], ["C", 0.3325, 0.498, 0.0122], ["C", 0.497, 0.8309, 0.0136], ["C", 0.4965, 0.331, 0.0128], ["C", 0.6641, 0.6668, 0.0144], ["C", 0.8332, 0.0014, 0.0136], ["C", 0.6643, 0.1648, 0.0144], ["C", 0.8313, 0.497, 0.0128], ["C", 0.9968, 0.833, 0.0138], ["C", 0.9975, 0.3309, 0.0123], ["Si", 0.1673, 0.6654, 0.0533], ["Si", 0.3326, 0.9994, 0.0537], ["Si", 0.1658, 0.1663, 0.0534], ["Si", 0.3327, 0.4994, 0.0531], ["Si", 0.4987, 0.8326, 0.054], ["Si", 0.4984, 0.3323, 0.0536], ["Si", 0.6656, 0.6667, 0.055], ["Si", 0.8339, 0.0012, 0.0539], ["Si", 0.6661, 0.166, 0.0542], ["Si", 0.8334, 0.499, 0.0545], ["Si", 0.9998, 0.8341, 0.0547], ["Si", 0.0001, 0.3332, 0.0532], ["C", 0.1667, 0.5, 0.0674], ["C", 0.3333, 0.8333, 0.0674], ["C", 0.1667, 1.0, 0.0674], ["C", 0.3333, 0.3333, 0.0674], ["C", 0.5, 0.6667, 0.0674], ["C", 0.5, 0.1667, 0.0674], ["C", 0.6667, 0.5, 0.0674], ["C", 0.8333, 0.8333, 0.0674], ["C", 0.6667, 1.0, 0.0674], ["C", 0.8333, 0.3333, 0.0674], ["C", 0.0, 0.6667, 0.0674], ["C", 0.0, 0.1667, 0.0674], ["Si", 0.1667, 0.5, 0.1081], ["Si", 0.3333, 0.8333, 0.1081], ["Si", 0.1667, 1.0, 0.1081], ["Si", 0.3333, 0.3333, 0.1081], ["Si", 0.5, 0.6667, 0.1081], ["Si", 0.5, 0.1667, 0.1081], ["Si", 0.6667, 0.5, 0.1081], ["Si", 0.8333, 0.8333, 0.1081], ["Si", 0.6667, 1.0, 0.1081], ["Si", 0.8333, 0.3333, 0.1081], ["Si", 0.0, 0.6667, 0.1081], ["Si", 0.0, 0.1667, 0.1081], ["C", 0.1667, 0.6667, 0.1216], ["C", 0.3333, 0.0, 0.1216], ["C", 0.1667, 0.1667, 0.1216], ["C", 0.3333, 0.5, 0.1216], ["C", 0.5, 0.8333, 0.1216], ["C", 0.5, 0.3333, 0.1216], ["C", 0.6667, 0.6667, 0.1216], ["C", 0.8333, 0.0, 0.1216], ["C", 0.6667, 0.1667, 0.1216], ["C", 0.8333, 0.5, 0.1216], ["C", 0.0, 0.8333, 0.1216], ["C", 0.0, 0.3333, 0.1216], ["Si", 0.1667, 0.6667, 0.1621], ["Si", 0.3333, 0.0, 0.1621], ["Si", 0.1667, 0.1667, 0.1621], ["Si", 0.3333, 0.5, 0.1621], ["Si", 0.5, 0.8333, 0.1621], ["Si", 0.5, 0.3333, 0.1621], ["Si", 0.6667, 0.6667, 0.1621], ["Si", 0.8333, 0.0, 0.1621], ["Si", 0.6667, 0.1667, 0.1621], ["Si", 0.8333, 0.5, 0.1621], ["Si", 0.0, 0.8333, 0.1621], ["Si", 0.0, 0.3333, 0.1621], ["C", 1.0, 0.5, 0.1755], ["C", 0.1667, 0.8333, 0.1755], ["C", 0.0, 0.0, 0.1755], ["C", 0.1667, 0.3333, 0.1755], ["C", 0.3333, 0.6667, 0.1755], ["C", 0.3333, 0.1667, 0.1755], ["C", 0.5, 0.5, 0.1755], ["C", 0.6667, 0.8333, 0.1755], ["C", 0.5, 1.0, 0.1755], ["C", 0.6667, 0.3333, 0.1755], ["C", 0.8333, 0.6667, 0.1755], ["C", 0.8333, 0.1667, 0.1755], ["Si", 1.0, 0.5, 0.2161], ["Si", 0.1667, 0.8333, 0.2161], ["Si", 0.0, 0.0, 0.2161], ["Si", 0.1667, 0.3333, 0.2161], ["Si", 0.3333, 0.6667, 0.2161], ["Si", 0.3333, 0.1667, 0.2161], ["Si", 0.5, 0.5, 0.2161], ["Si", 0.6667, 0.8333, 0.2161], ["Si", 0.5, 1.0, 0.2161], ["Si", 0.6667, 0.3333, 0.2161], ["Si", 0.8333, 0.6667, 0.2161], ["Si", 0.8333, 0.1667, 0.2161], ["C", 0.1667, 0.6667, 0.2297], ["C", 0.3333, 0.0, 0.2297], ["C", 0.1667, 0.1667, 0.2297], ["C", 0.3333, 0.5, 0.2297], ["C", 0.5, 0.8333, 0.2297], ["C", 0.5, 0.3333, 0.2297], ["C", 0.6667, 0.6667, 0.2297], ["C", 0.8333, 0.0, 0.2297], ["C", 0.6667, 0.1667, 0.2297], ["C", 0.8333, 0.5, 0.2297], ["C", 0.0, 0.8333, 0.2297], ["C", 0.0, 0.3333, 0.2297], ["H", 0.1667, 0.6667, 0.2526], ["H", 0.3333, 0.0, 0.2526], ["H", 0.1667, 0.1667, 0.2526], ["H", 0.3333, 0.5, 0.2526], ["H", 0.5, 0.8333, 0.2526], ["H", 0.5, 0.3333, 0.2526], ["H", 0.6667, 0.6667, 0.2526], ["H", 0.8333, 0.0, 0.2526], ["H", 0.6667, 0.1667, 0.2526], ["H", 0.8333, 0.5, 0.2526], ["H", 0.0, 0.8333, 0.2526], ["H", 0.0, 0.3333, 0.2526], ["N", 0.5238, 0.1567, 0.8479], ["Zn", 0.7579, 0.8345, 0.8224], ["Tm", 0.4206, 0.7121, 0.8342], ["Tm", 0.0192, 0.3697, 0.819], ["O", 0.3373, 0.3234, 0.9107], ["O", 0.1768, 0.8304, 0.6247], ["O", 0.0011, 0.823, 0.732], ["O", 0.8385, 0.9098, 0.7832], ["Zn", 0.4733, 0.2101, 0.7069], ["Tm", 0.8011, 0.972, 0.8795], ["O", 0.4996, 0.508, 0.6241], ["O", 0.7034, 0.177, 0.7827], ["O", 0.223, 0.1789, 0.8423], ["O", 0.1602, 0.9704, 0.6788], ["Zn", 0.1791, 0.3576, 0.7559], ["Zn", 0.5263, 0.6676, 0.9422], ["N", 0.9915, 0.4897, 0.961], ["O", 0.3242, 0.8309, 0.6802], ["Zn", 0.96, 0.2898, 0.8863], ["O", 0.8108, 0.5206, 0.7475], ["Tm", 0.8129, 0.3263, 0.936], ["N", 0.6757, 0.8054, 0.911], ["Tm", 0.8237, 0.6311, 0.7046], ["O", 0.2323, 0.4909, 0.836], ["O", 0.4958, 0.0001, 0.9664], ["O", 0.8214, 0.1531, 0.6247], ["Zn", 0.8421, 0.7746, 0.7576], ["O", 0.9691, 0.1425, 0.6827], ["O", 0.5704, 0.6801, 0.8071], ["O", 0.0101, 0.5041, 0.6233], ["O", 0.9415, 0.1479, 0.8098], ["O", 0.1787, 0.6764, 0.7383], ["O", 0.6037, 0.8451, 0.6756], ["Zn", 0.6648, 0.1678, 0.6422], ["O", 0.4545, 0.3182, 0.737], ["Zn", 0.6844, 0.8112, 0.7094], ["O", 0.1688, 0.3423, 0.6215], ["Tm", 0.5271, 0.736, 0.766], ["Tm", 0.1872, 0.6454, 0.6529], ["O", 0.6755, 0.3896, 0.907], ["Tm", 0.5027, 0.341, 0.9383], ["O", 0.8553, 0.8435, 0.6862], ["Zn", 0.8597, 0.5237, 0.6425], ["O", 0.6665, 0.8275, 0.6216], ["Zn", 0.5179, 0.015, 0.7649], ["O", 0.283, 0.067, 0.7928], ["Tm", 0.1987, 0.8498, 0.7132], ["N", 0.5596, 0.3898, 0.7985], ["Tm", 0.8737, 0.1258, 0.7665], ["O", 0.3353, 0.2815, 0.6833], ["N", 0.9249, 0.878, 0.8477], ["O", 0.3432, 0.6623, 0.9621], ["Tm", 0.6597, 0.0899, 0.8262], ["O", 0.9862, 0.6334, 0.676], ["O", 0.6711, 0.84, 0.967], ["Tm", 0.6991, 0.6052, 0.8915], ["Tm", 0.145, 0.1663, 0.932], ["Tm", 0.5064, 0.3421, 0.6501], ["N", 0.543, 0.1589, 0.674], ["Tm", 0.355, 0.9818, 0.8738], ["Zn", 0.4199, 0.2138, 0.8206], ["Tm", 0.981, 0.6952, 0.8373], ["O", 0.4979, 0.0041, 0.6231], ["O", 0.8511, 0.681, 0.6241], ["N", 0.0998, 0.1507, 0.7529], ["O", 0.7673, 0.5418, 0.8545], ["O", 0.3261, 0.1603, 0.9631], ["Tm", 0.2815, 0.3741, 0.8702], ["Tm", 0.313, 0.9675, 0.9409], ["Tm", 0.1668, 0.3012, 0.6632], ["N", 0.2159, 0.7653, 0.8526], ["O", 0.8447, 0.2652, 0.8516], ["Tm", 0.0069, 0.5889, 0.7678], ["O", 0.4993, 0.5517, 0.8633], ["Zn", 0.3427, 0.0071, 0.6492], ["O", 0.6857, 0.3511, 0.6237], ["O", 0.6373, 0.9031, 0.8474], ["O", 0.2155, 0.0161, 0.9033], ["Zn", 0.0961, 0.0222, 0.8705], ["O", 0.0568, 0.7891, 0.7955], ["N", 0.5293, 0.5157, 0.9624], ["O", 0.3433, 0.6739, 0.6221], ["O", 0.339, 0.166, 0.6242], ["O", 0.807, 0.1574, 0.9642], ["N", 0.281, 0.5234, 0.6807], ["Zn", 0.2412, 0.5821, 0.715], ["Zn", 0.1702, 0.6149, 0.8781], ["Zn", 0.5826, 0.5175, 0.8287], ["O", 0.871, 0.6965, 0.9226], ["Zn", 0.6844, 0.3276, 0.8658], ["O", 0.4475, 0.9429, 0.9092], ["Tm", 0.8201, 0.9764, 0.6514], ["O", 0.9894, 0.9955, 0.9631], ["N", 0.136, 0.4566, 0.8999], ["Tm", 0.5308, 0.973, 0.6972], ["Zn", 0.8328, 0.8386, 0.9401], ["O", 0.6483, 0.9499, 0.7384], ["O", 0.0207, 0.3803, 0.7712], ["Zn", 0.1666, 0.4988, 0.9419], ["O", 0.9213, 0.5002, 0.8102], ["Tm", 0.6328, 0.9752, 0.9352], ["Tm", 0.065, 0.0297, 0.8063], ["Zn", 0.7242, 0.3664, 0.7951], ["Zn", 0.5025, 0.6817, 0.6448], ["N", 0.6519, 0.6614, 0.7371], ["Tm", 0.4463, 0.4805, 0.7087], ["O", 0.3486, 0.538, 0.7473], ["O", 0.6595, 0.3189, 0.9656], ["Zn", 0.2705, 0.8749, 0.7995], ["O", 0.9947, 0.9941, 0.6246], ["N", 0.1405, 0.8192, 0.964], ["O", 0.4038, 0.0159, 0.7314], ["O", 0.1612, 0.3254, 0.9632], ["N", 0.4454, 0.8646, 0.7962], ["O", 0.6252, 0.5052, 0.6826], ["Tm", 0.0402, 0.0249, 0.7075], ["Zn", 0.0225, 0.8454, 0.647], ["Zn", 0.9896, 0.6584, 0.9458], ["Zn", 0.2948, 0.1726, 0.7586], ["Zn", 0.6078, 0.4787, 0.7608], ["O", 0.7798, 0.1433, 0.9067], ["O", 0.0282, 0.139, 0.8919]]}, "definitions": "The barrier for holes is the channel's valence edge less the insulator's, and that for electrons is the insulator's conduction edge less the channel's. By our own rule, the glass's valence edge passes over one filled level for every 20 anions, which in oxides usually puts it 0.2 to 0.7 eV under the highest, and with nitrogen can put it further. Its conduction edge passes over up to as many empty levels that are spread over fewer than ten atoms.", "run_times": ["r²SCAN and HSE06 on the channel's crystal in our DFT code (8 atoms): 8 s on 16 vCPUs (Intel Xeon).", "melt, quench and vibrations of the glass with PET-MAD, 6 runs (115 atoms): 1,995 to 2,146 s each on 4 vCPUs (AMD EPYC).", "r²SCAN relaxation of the glass in our DFT code, 6 runs (115 atoms): 164 to 689 s each on 16 vCPUs (AMD EPYC, Intel Xeon).", "levels of the glass in our DFT code, once with HSE06 and twice with dielectric-dependent PBE0, 6 runs (115 atoms): 320 to 669 s each on 16 vCPUs (AMD EPYC, Intel Xeon).", "melt and quench of the insulator on the channel with PET-MAD, 10 runs (290 atoms): 926 to 1,637 s each on 16 vCPUs (AMD EPYC).", "r²SCAN relaxation of the stack in our DFT code, 10 runs (386 atoms): 389 to 880 s each on 16 vCPUs (AMD EPYC, Intel Xeon)."]}